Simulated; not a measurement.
{"formula": "Cu5Ga", "space_group": "C2/m", "property": "plasma frequency and Fermi velocity", "method": {"name": "r²SCAN", "program": "The DFT code and BoltzTraP2 26.3.1", "known_error": "In our tests on 28 metals, its plasma frequencies missed the measured ones by 13% in the median and were mostly too high, most of all in the magnets Fe and FeSn, at 1.7 and 2.6 times the measured."}, "notes": ["BoltzTraP2 interpolated the bands from 5772 irreducible k-points. The sums over the Fermi surface are at 300 K, without spin–orbit coupling. The plasma frequency is Drude's, unscreened. All electrons are taken to have one mean free path λ, which isn't calculated. Correlations that make electrons heavier are left out."], "structure": {"cell": {"a": 8.12, "b": 3.649, "c": 5.113, "beta": 109.33}, "sites": [["Cu", "2a", 0, 0, 0], ["Cu", "4i", 0.3322, 0, 0.6701], ["Cu", "4i", 0.3339, 0, 0.1639], ["Ga", "2c", 0, 0, 0.5]], "relaxed_in": "r²SCAN", "starting_structure": "a calculated one from the Alexandria database"}, "values": {"plasma_frequency_eV": 8.54, "rms_fermi_velocity_1e5_m_per_s": 10.7, "resistivity_times_mean_free_path_1e-16_ohm_m2": 7.39, "lowest_plasma_frequency_eV": 8.31, "highest_plasma_frequency_eV": 8.69, "resistivity_times_mean_free_path_along_best_axis_1e-16_ohm_m2": 7.15, "resistivity_times_mean_free_path_along_worst_axis_1e-16_ohm_m2": 7.84}, "ground_state": {"method": "r²SCAN", "program": "dft", "energy_above_hull_meV_per_atom": 7, "magnetic_order": "none"}, "notes_on_the_results": {"notes": ["The plasma frequency is 8.69 eV along b, 8.61 at 10° from the normal to the bc plane and 8.31 at 10° from c, with a root mean square of 8.54. On their own k-mesh, these sums have 0.29 states per eV and atom at the Fermi level.", "The resistivity times λ is 7.15 × 10⁻¹⁶ Ω m² along b, 7.22 normal to the bc plane and 7.84 along c, with a harmonic mean of 7.39.", "The remaining notes are on the crystal's structure and ground state.", "The crystal lies 7 meV per atom above another structure of this formula, one built by analogy with a form of Cu₅Al, in space group P-62m."]}, "run_times": {"this_property": ["r²SCAN single point with band energies, 4 runs (6 atoms, 600 k-points): from 25 s (bands at 262 k-points) to 35 s (bands at 320 k-points) on 4 vCPUs (Intel Xeon), summing to 2.0 min.", "r²SCAN single point with band energies, 8 runs (6 atoms, 600 k-points): from 8 s (bands at 1,155 k-points) to 20 s (bands at 1,009 k-points) on 16 vCPUs, summing to 2.1 min.", "BoltzTraP2, band interpolation and Boltzmann transport, 3 runs (6 atoms, 4 bands): from 10 s (262 irreducible k-points) to 19 s (2,018 irreducible k-points) on 4 vCPUs (Intel Xeon), summing to 39 s.", "BoltzTraP2, band interpolation and Boltzmann transport (6 atoms, 4 bands, 5,772 irreducible k-points): 1.8 min on 32 vCPUs (AMD EPYC).", "Together these used 1.7 vCPU-hours."]}}